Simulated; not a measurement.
{"formula": "Cu2TiIn", "space_group": "Fm-3m", "property": "orbital make-up of the electronic states", "method": {"name": "r²SCAN, with Löwdin's projections of the states", "program": "our DFT code", "known_error": "In our tests on 61 crystals, our DFT code and VASP agreed within 0.05 eV on a centre and 1 point on a share nine times in ten, but another choice of orbitals often changes a share by 10 to 60% of itself, and typically moves a centre by 0.1 eV, or by 0.3 for an early metal's d and 0.7 for a metal's p."}, "notes": ["Our DFT code projects the states on free atoms' orbitals, made orthogonal by Löwdin's method, and our own script averages over energy, so counts and shares are approximate.", "A shell's centre is the mean energy of the middle 80% of its filled states, over all its element's atoms, and its marks are the means around their 10% and 90% points. Its count includes its share of the bonds, so a formally empty shell has one too.", "Energies are from the Fermi level, and states are counted down to −12 eV, or −17 for Ti 3d, In 5s and In 5p. A shell may have gaps between its marks, so its centre is a mean and needn't be a level. Weight in a distant band can pull a mark far out, and the centre too.", "Densities of states are of both spins, and are converged to about 5%, except beside narrow peaks and in dips. Those at the Fermi level are averaged over about 0.1 eV, so beside a steep edge they take in its tail.", "The rest of the states lies in shells that aren't named, such as most elements' outer s, or in no orbital, as between the atoms. Most metals' empty p shells aren't projected on, so their neighbours' counts and shares take in part of that weight.", "These states are calculated without spin–orbit coupling, which would split In 5p."], "structure": {"cell": {"a": 6.198}, "sites": [["Cu", "8c", 0.25, 0.25, 0.25], ["Ti", "4a", 0, 0, 0], ["In", "4b", 0.5, 0.5, 0.5]], "relaxed_in": "r²SCAN", "starting_structure": "a measured one from the Crystallography Open Database"}, "values": {"filled_shells": {"Cu 3d": {"electrons_per_atom": 9.7, "centre_eV": -3.79, "lower_mark_eV": -4.6, "upper_mark_eV": -2.9}, "Ti 3d": {"electrons_per_atom": 3.0, "centre_eV": -2.08, "lower_mark_eV": -5.1, "upper_mark_eV": -0.3}, "In 5s": {"electrons_per_atom": 1.2, "centre_eV": -7.09, "lower_mark_eV": -9.1, "upper_mark_eV": -2.8}, "In 5p": {"electrons_per_atom": 3.0, "centre_eV": -3.61, "lower_mark_eV": -6.5, "upper_mark_eV": -1.1}}, "states_at_the_fermi_level_per_eV_per_atom": 0.45, "mean_states_per_eV_per_atom_in_ranges_from_the_fermi_level": {"−1.5 to 0 eV": 0.44, "−0.3 to 0 eV": 0.36, "0 to 0.3 eV": 0.56, "0 to 1.5 eV": 0.93}, "shares_at_the_fermi_level_percent": {"Ti 3d": 69, "Cu 3d": 10, "In 5p": 9, "the rest": 11}, "states_at_the_fermi_level_per_eV_per_atom_of_its_element": {"Cu 3d": 0.09, "Ti 3d": 1.25, "In 5s": 0.008, "In 5p": 0.17}}, "ground_state": {"method": "r²SCAN", "program": "our DFT code", "energy_above_hull_meV_per_atom": 3, "magnetic_order": "none"}, "notes_on_the_results": {"notes": ["Within 1.5 eV of the Fermi level the density of states, per eV and atom and averaged over about 0.1 eV, is highest (2.54) at +0.75 eV. It stays above half of that from +0.63 to +0.93 eV. Within 1.5 eV of the Fermi level it is lowest (0.26) at −0.40 eV."]}, "run_times": {"this_property": ["Our DFT code, r²SCAN single point with density of states (4 atoms, 10×10×10 k-mesh, 18×18×18 k-mesh for the density of states): 6 s on 4 vCPUs (AMD EPYC)."]}}